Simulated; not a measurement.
{"formula": "TiVS3", "space_group": "P2_1/m", "property": "band gap", "method": {"name": "HSE06, without phonons or spin–orbit coupling", "program": "dft", "known_error": "In our tests on 44 magnetic insulators of 3d metals, HSE06 missed the measured gap, mostly an edge of absorption, by 0.7 eV on average, and was usually too wide."}, "notes": ["Whether the gap is direct is judged in the zone of the magnetic cell, which is twice as large as the crystal's primitive cell and folds its bands.", "HSE06 can open a false gap in a magnetic chalcogenide, pnictide or intermetallic compound of V, Cr, Fe, Co or Ni that is really a metal, or make a real gap far too wide: in one of our tests three times the measured one.", "The remaining notes are on the crystal's structure and ground state.", "Without a U, r²SCAN can turn an insulating sulfide or selenide with moments into a metal, as r²SCAN did GaV₄S₈ in our tests, though most such metals had no gap in HSE06 either.", "r²SCAN can give a metal moments that are too large, or that the real one lacks, and can choose the wrong order."], "values": {"band_gap_eV": 0.51, "gap_type": "indirect", "least_direct_gap_eV": 0.79}, "structure": {"cell": {"a": 6.054, "b": 3.433, "c": 8.708, "beta": 103.97}, "sites": [["Ti", "2e", 0.2243, 0.25, 0.4926], ["V", "2e", 0.3828, 0.25, 0.8603], ["S", "2e", 0.5317, 0.25, 0.3367], ["S", "2e", 0.752, 0.25, 1.0023], ["S", "2e", 0.9875, 0.25, 0.6771]], "relaxed_in": "r²SCAN", "starting_structure": "a calculated one from the Alexandria database"}, "ground_state": {"method": "r²SCAN", "program": "dft", "energy_above_hull_meV_per_atom": 52, "band_gap_eV": 0.0, "magnetic_order": "antiferromagnetic"}, "notes_on_the_results": {"notes": ["The structure was relaxed as a metal's, since r²SCAN leaves it no gap."]}, "run_times": {"this_property": ["HSE06 single point with band energies, 3 runs (20 atoms, 48 k-points, spin-polarised): from 53 s (bands at 11 k-points) to 84 s (bands at 10 k-points) on 16 vCPUs (AMD EPYC), summing to 3.7 min.", "HSE06 single point with band energies (20 atoms, 48 k-points, bands at 10 k-points, spin-polarised): 94 s on 32 vCPUs (AMD EPYC).", "PBEsol+U single point, 2 runs (20 atoms, 15 k-points, spin-polarised): 10 to 17 s each on 4 vCPUs.", "PBEsol+U search for the lowest filling of the orbitals (20 atoms, 15 k-points, spin-polarised, light settings): 4.8 min on 4 vCPUs (AMD EPYC).", "Together these used 2.2 vCPU-hours."]}}